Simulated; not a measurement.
{"formula": "CoGa5", "space_group": "I4/mcm", "property": "plasma frequency and Fermi velocity", "method": {"name": "r²SCAN", "program": "The DFT code and BoltzTraP2 26.3.1", "known_error": "In our tests on 28 metals, its plasma frequencies missed the measured ones by 13% in the median and were mostly too high, most of all in the magnets Fe and FeSn, at 1.7 and 2.6 times the measured."}, "notes": ["BoltzTraP2 interpolated the bands from 726 irreducible k-points. The sums over the Fermi surface are at 300 K, without spin–orbit coupling. The plasma frequency is Drude's, unscreened. All electrons are taken to have one mean free path λ, which isn't calculated. Correlations that make electrons heavier are left out.", "The remaining notes are on the crystal's structure and ground state.", "r²SCAN puts the magnetic metals Cr, Fe and Co too low in energy beside many of their compounds, so one that has been made can seem unstable, most of all where that element is among its competing phases."], "values": {"plasma_frequency_eV": 2.71, "rms_fermi_velocity_1e5_m_per_s": 3.91, "resistivity_times_mean_free_path_1e-16_ohm_m2": 28.4, "lowest_plasma_frequency_eV": 2.71, "highest_plasma_frequency_eV": 2.71, "resistivity_times_mean_free_path_along_best_axis_1e-16_ohm_m2": 27.8, "resistivity_times_mean_free_path_along_worst_axis_1e-16_ohm_m2": 28.8}, "structure": {"cell": {"a": 6.363, "c": 9.232}, "sites": [["Co", "4a", 0, 0, 0.25], ["Ga", "4c", 0, 0, 0], ["Ga", "16l", 0.1544, 0.6544, 0.145]], "relaxed_in": "r²SCAN", "starting_structure": "a guess, made by putting other elements into another crystal's structure, and relaxing or resizing it with learned potentials"}, "ground_state": {"method": "r²SCAN", "program": "dft", "energy_above_hull_meV_per_atom": 17, "magnetic_order": "none"}, "notes_on_the_results": {"notes": ["The plasma frequency is 2.71 eV in the ab plane and 2.71 along c, with a root mean square of 2.71.", "The resistivity times λ is 28.8 × 10⁻¹⁶ Ω m² in the ab plane and 27.8 along c, with a harmonic mean of 28.4."]}, "run_times": {"this_property": ["r²SCAN single point with band energies (12 atoms, 6×6×6 k-mesh, bands at 50 k-points): 13 s on 4 vCPUs (AMD EPYC).", "r²SCAN single point with band energies, 6 runs (12 atoms, 6×6×6 k-mesh): from 9 s (bands at 114 k-points) to 22 s (bands at 726 k-points) on 16 vCPUs (AMD EPYC), summing to 85 s.", "BoltzTraP2, band interpolation and Boltzmann transport, 4 runs (12 atoms, 3 bands): from 4 s (50 irreducible k-points) to 7 s (726 irreducible k-points) on 4 vCPUs (AMD EPYC), summing to 20 s.", "Together these used 25 vCPU-minutes."]}}